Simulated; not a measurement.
{"formula": "(NH4)2Co(H2P2O7)2·2H2O", "space_group": "P-1", "property": "Bader charges", "method": {"name": "r²SCAN+U+rVV10 (U = 2.3 eV on Co), with Bader's analysis of the density", "program": "our DFT code", "known_error": "In our tests on over 100 crystals, our DFT code's and VASP's mean charges of an element differed by 0.01 e in the median, and by about 0.3 e at most, in perchlorates, where our DFT code's match a calculation with all the electrons."}, "notes": ["Sites are numbered by element in the order of the structure's list, and are given only where an element's atoms differ by 0.05 e or more.", "A Bader charge is not an oxidation state: in a salt it's usually smaller, and in an alloy it also counts how the atoms share the space.", "Our own script averages the atoms' charges, and gives any maximum of the density on a bond between two like atoms of a non-metal or metalloid to those atoms.", "The remaining notes are on the crystal's structure and ground state.", "In our tests on oxides, the gap in r²SCAN with a U missed measured ones by 0.5 eV on average, and was about as often too wide as too narrow.", "r²SCAN+U+rVV10 can choose the wrong magnetic order, or give one to a crystal that really has none."], "caution": "The crystal's structure or ground state is in some doubt; see the notes after the results.", "structure": {"cell": {"a": 6.951, "b": 7.195, "c": 7.746, "alpha": 79.55, "beta": 68.82, "gamma": 87.37}, "sites": [["N", "2i", 0.4229, 0.7887, 0.1951], ["H", "2i", 0.1066, 0.2096, 0.6613], ["H", "2i", 0.1237, 0.3427, 0.7997], ["H", "2i", 0.2476, 0.4755, 0.0411], ["H", "2i", 0.3235, 0.8946, 0.1762], ["H", "2i", 0.3633, 0.6608, 0.1951], ["H", "2i", 0.4411, 0.7843, 0.322], ["H", "2i", 0.4045, 0.2193, 0.4386], ["H", "2i", 0.4357, 0.1851, 0.9118], ["Co", "1a", 0, 0, 0], ["P", "2i", 0.146, 0.2341, 0.2718], ["P", "2i", 0.27, 0.7138, 0.7347], ["O", "2i", 0.0503, 0.2333, 0.7908], ["O", "2i", 0.0962, 0.7316, 0.6401], ["O", "2i", 0.1864, 0.1111, 0.124], ["O", "2i", 0.2095, 0.1572, 0.4359], ["O", "2i", 0.2454, 0.5171, 0.8501], ["O", "2i", 0.2532, 0.432, 0.1745], ["O", "2i", 0.262, 0.8735, 0.8369], ["O", "2i", 0.4648, 0.7303, 0.5503]], "relaxed_in": "r²SCAN+U+rVV10 (U = 2.3 eV on Co)", "starting_structure": "a measured one from the Crystallography Open Database"}, "values": {"mean_charges_e": {"N": -1.18, "H": 0.58, "Co": 1.5, "P": 3.87, "O": -1.5}, "charges_of_unlike_sites_e": {"H1": 0.64, "H2": 0.64, "H3": 0.67, "H4": 0.51, "H5": 0.51, "H6": 0.52, "H7": 0.68, "H8": 0.5, "O1": -1.27, "O2": -1.61, "O3": -1.54, "O4": -1.53, "O5": -1.53, "O6": -1.49, "O7": -1.54, "O8": -1.48}, "mean_basin_volumes_Å3": {"N": 15.9, "H": 2.0, "Co": 9.1, "P": 2.9, "O": 16.6}}, "ground_state": {"method": "r²SCAN+U+rVV10", "program": "our DFT code", "energy_above_hull_meV_per_atom": 1, "magnetic_order": "ferromagnetic", "kind_of_order_is_decided_in_this_method": false}, "notes_on_the_results": {"notes": ["The remaining notes are on the crystal's structure and ground state.", "Its volume ends 7% smaller than in the measured structure from which it began. The calculation leaves out thermal and zero-point expansion.", "The magnetic order is undecided, since the lowest states are too close to rank with confidence."]}, "run_times": {"this_property": ["Our DFT code, r²SCAN+U+rVV10 single point with Bader charges (39 atoms, 120 k-points, spin-polarised): 1.9 min on 16 vCPUs (AMD EPYC)."]}}